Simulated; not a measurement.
{"formula": "LiGaSiF6", "space_group": "P312", "property": "spin–orbit splittings at the band edges", "method": {"name": "r²SCAN with spin–orbit coupling", "program": "dft", "known_error": "In our tests on 11 semiconductors with no atom heavier than tellurium, r²SCAN's split-off energies were typically 5% under the measured ones (in Carrier and Wei, arXiv:cond-mat/0403409), while its gaps are usually too narrow, and its spin splittings have had only one test against measurement (Sakano et al., arXiv:1205.3005)."}, "notes": ["The bands, and so the gap, were made self-consistent with spin–orbit coupling, with no atom moved.", "Coordinates of k are in the reciprocal axes of the conventional cell.", "The remaining notes are on the crystal's structure and ground state.", "The gap of a halide in r²SCAN is typically 25 to 35% too narrow, by our tests."], "structure": {"cell": {"a": 4.981, "c": 5.63}, "sites": [["Li", "1a", 0, 0, 0], ["Ga", "1d", "1/3", "2/3", 0.5], ["Si", "1e", "2/3", "1/3", 0], ["F", "6l", 0.3797, 0.0621, 0.8273]], "relaxed_in": "r²SCAN", "starting_structure": "a calculated one from the Alexandria database"}, "values": {"r²SCAN_gap_without_the_coupling_eV": 5.05, "r²SCAN_gap_with_the_coupling_eV": 5.04, "valence_top_at": "near k = (0.33, 0.33, 0.19)", "conduction_bottom_at": "M", "valence_spin_splitting_meV": 2, "conduction_spin_splitting_meV": 0, "conduction_spin_splitting_coefficient_α_eV_Å": "under 0.05"}, "ground_state": {"method": "r²SCAN", "program": "dft", "energy_above_hull_meV_per_atom": 73, "magnetic_order": "none"}, "notes_on_the_results": {"notes": ["Without the coupling, neither edge is a threefold level that lies clear of the other bands, so no split-off energy is given.", "Spins at the valence edge: the band's two branches lie 1.5 meV apart. The edge is a valley away from the k-points at which time reversal makes them meet, so it has no linear coefficient.", "Spins at the conduction edge: the band's two branches lie within 1 meV of each other. Near M they have no splitting that is linear in k, or one with a coefficient under 0.05 eV Å. The fit gives about 0.015, which is too small to be resolved here."]}, "run_times": {"this_property": ["r²SCAN+SOC single point with band energies (9 atoms, 81 k-points, with a search for the band edges over many further k-points): 16 s on 16 vCPUs (Intel Xeon)."]}}